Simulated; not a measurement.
{"formula": "Sc8P3Te4S", "space_group": "R-3m", "property": "optical response and colour of a metal", "method": {"name": "r²SCAN", "program": "dft", "known_error": "In our tests on 21 metals, its reflectance near 633 nm missed the measured one by 4 percentage points in the median, but by 19 to 28 in copper, TiN and AuAl₂, and in an earlier test by 38 in VN."}, "notes": ["The spectrum is that of independent particles, without local fields or spin–orbit coupling. The free electrons' damping isn't calculated, but taken as 0.1 eV. The transitions between bands are smeared by 0.1 eV, and their lifetimes, which would smooth peaks and dips, are left out.", "A reflectance is a flat surface's at normal incidence, and the colour is that of its mirror reflection in daylight. They and ε are means over polarisations. The film is free-standing and has that mean ε, and the sunlight is AM1.5G. The sphere is far smaller than the wavelength, and a value for a range is a mean over photon energy. The dip is the lowest clear local minimum from 390 to 750 nm, and its place is only rough.", "The lowest plasmon is taken as the first energy at which ε₁ rises through zero with an ε₂ under 2, or under 5 if that zero is sharp. The strongest peak of energy loss can lie far higher. Over 8 eV ε₁ often grazes zero, so the plasmon can be many eV wide, and another zero could have counted. Its energy hasn't been tested against measurement."], "values": {"unscreened_plasma_energy_of_free_electrons_eV": 3.16, "least_unscreened_plasma_energy_over_polarisations_eV": 1.89, "polarisation_of_plasmon_and_onset": "across c", "lowest_plasmon_eV": 17.4, "interband_onset_eV": null, "reflectance_percent": {"450 nm": 29, "550 nm": 31, "633 nm": 36, "650 nm": 37}, "permittivity_at_633_nm": {"ε1": 4.2, "ε2": 11}, "dip_in_reflectance": {"wavelength_nm": 460, "reflectance_percent": 29}, "interband_ε2": {"0.5 eV": 27, "0.75 eV": 9.1, "1 eV": 3.8, "1.25 eV": 4.8, "1.5 eV": 6.9, "2 eV": 10, "3 eV": 7.4, "5 eV": 8.9}, "colour_CIELAB": {"L*": 63, "a*": 4, "b*": 4, "C*": 6}, "sunlight_absorbed_by_an_opaque_piece_percent": 59, "daylight_through_a_10_nm_film_percent": 46, "width_of_hyperbolic_range_eV": 0.48, "absorption_of_a_small_sphere_in_water_um2_per_um3": {"400 to 700 nm": 14, "700 to 1350 nm": 10}, "mean_interband_ε2_from_800_to_2500_nm": 8.3}, "structure": {"cell": {"a": 7.788, "c": 19.899}, "sites": [["Sc", "6c", 0, 0, 0.2351], ["Sc", "18h", 0.1642, 0.8358, 0.0985], ["P", "9d", 0.5, 0, 0.5], ["Te", "3a", 0, 0, 0], ["Te", "9e", 0.5, 0, 0], ["S", "3b", 0, 0, 0.5]], "relaxed_in": "r²SCAN", "starting_structure": "a calculated one from the Alexandria database"}, "ground_state": {"method": "r²SCAN", "program": "dft", "energy_above_hull_meV_per_atom": 34, "magnetic_order": "none"}, "notes_on_the_results": {"notes": ["The free electrons' plasma energy is 3.16 eV (3.6 across c and 1.9 along c). The plasmon is given for light polarised across c, where the crystal conducts best. That polarisation's ε₁ first rises through zero at 1.35 eV, but with an ε₂ of 6.1 that is too damped to count as a plasmon. The lowest zero that is sharp, or has little loss, is the plasmon at 17.40 eV.", "Up to 8 eV, the mean ε₂ of the transitions between bands has local peaks of 12 at 1.8 eV and 11 at 4.0 eV. For light polarised across c, the ε₂ of the transitions between bands is already over 1 at 0.3 eV, the lowest energy that is looked at, so no onset is given. A clear window, in which it stays under 1 just above the plasmon, is looked for only where the plasmon lies under 5 eV.", "At 633 nm, by axis, ε is 3.4 + 7.2i across c and 5.9 + 18i along c. Depending on the polarisation, it reflects 31% across c and 47% along c, a contrast of 17 points by the unrounded values.", "Between 0.5 and 5 eV, a small sphere of it in water absorbs with its most prominent peak at 1.18 eV, where its cross-section for each volume is 15 μm² per μm³ and ε is −3.3 + 5.6i for the polarisation that absorbs most. By 5 eV that cross-section has risen further, to 48. The sphere's plasmon needs ε₁ near −3.5 and a small ε₂.", "From 0.63 eV to 1.11 eV the crystal is hyperbolic: ε₁ is negative for one polarisation and positive for another, and in both larger in size than ε₂. The loss matters least at 0.88 eV, where ε is −19 + 8.7i across c and 11 + 2.2i along c. Its lower end is set by the positive ε₁, and just beyond it ε is 3.6 + 3.6i along c. Its upper end is set by the negative ε₁, and just beyond it ε is −5.3 + 5.5i across c."]}, "run_times": {"this_property": ["r²SCAN single point with independent-particle optics (16 atoms, 6×6×6 k-mesh, 227 bands, k·p interpolation between the k-points): 1.9 min on 4 vCPUs (AMD EPYC)."]}}